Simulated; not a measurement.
{"material": "Pm-3m NiAl(110) on P-62m Pd₂Si(10-10)", "family": "joints between two conductors", "design": {"substrate": "Pd2Si", "film": "NiAl", "fit": 1}, "method": "One abrupt interface between two stoichiometric slabs in vacuum, at 0 K, with the film strained to the substrate. Indices are on the axes of each space group's standard setting. Each crystal was relaxed beforehand in r²SCAN+rVV10 in VASP. The learned potential PET-MAD ranked its faces and endings, and with D3 chose the arrangement, and but for magnetic metals and some other magnets set the film's thinning and inner displacements and each slab's far face, which DFT holds as they are. r²SCAN+rVV10 in our DFT code (PAW, 480 eV, dipole correction) relaxed up to 6 Å on each side of the interface, and the same atoms of each slab alone, for up to three pairs of endings. The values are those of the pair with the highest work of separation less the cost of its two cuts, which is the potential's less what the bare slabs gain in DFT.", "check_against_measurements": {"summary": "The works were compared with published values for 30 pairs. The 6 pairs of solid elements, whose values rest on estimated surface energies, were 0.27 J/m² off (root mean square), but the 24 of a metal on a carbide, nitride or boride, mostly measured as liquid drops and then raised by 28% (the median by which the solid metals' calculated surface energies exceed their liquids' measured surface tensions), were 1.3 J/m² too high on average, and their differences hardly beat predicting none (1.15 against 1.26 J/m²). The work functions of 41 faces, nearly all of elements, were 0.31 eV off, and 0.11 eV too low on average. Works between other compounds, and the distance, are unchecked. About a fifth of the library was added after this comparison: most of its magnets, ordered alloys and semimetals, every crystal of over 24 atoms, and those with Pr, Nd or a noble gas.", "properties": {"work of separation": {"bar": "missed, with an error in a change of 1.18 J/m², against a bar of 0.45 and 1.44 for predicting no change", "least_change_taken_as_resolved": "1.45 J/m²"}, "contact potential": {"bar": "missed, with an error in a change of 0.41 eV, against a bar of 0.30 and 0.82 for predicting no change", "least_change_taken_as_resolved": "0.45 eV"}}}, "warnings": ["Nothing tests how far the two crystals would react in time, or whether this interface could be grown. Other faces, endings or oxygen contents can give very different values."], "substrate": {"formula": "Pd2Si", "space_group": "P-62m", "lattice_lengths_A": [6.466, 6.466, 3.492], "face": "(10-10)", "cells_in_the_ending": 1, "outer_planes_before_relaxing": "Pd, Si at 0.3 Å, Pd at 0.7 Å, Pd₂Si at 2.2 Å", "on_the_relaxed_bare_face": "each element's outermost atom lies at a depth of 0.0 Å for Pd and 0.3 Å for Si", "bare_work_function_eV": 4.76}, "film": {"formula": "NiAl", "space_group": "Pm-3m", "lattice_lengths_A": [2.857, 2.857, 2.857], "face": "(110)", "cells_in_the_ending": 1, "outer_planes_before_relaxing": "NiAl, NiAl at 2.0 Å", "on_the_relaxed_bare_face": "each element's outermost atom lies at a depth of 0.0 Å for Al and 0.2 Å for Ni", "note": "The lattice lengths are the unstrained crystal's, and the bare levels the strained film's.", "bare_work_function_eV": 4.91}, "fit": "10 cells of NiAl(110) on 5 of Pd₂Si(10-10), with [1-11] along [1-21-6], in 112.9 Å² and 255 atoms; the film is strained by +1.7% and −3.9% in the plane and +0.2% along its normal", "values": {"work_of_separation_J_per_m2": 3.08, "shortest_distance_across_A": 2.31, "contact_potential_eV": 0.14}, "standard_errors": {"work_of_separation_J_per_m2": 0.05, "contact_potential_eV": 0.04, "shortest_distance_across_A": 0.01}, "definitions": {"work_of_separation_J_per_m2": "The energy to part the interface into two relaxed slabs, with the film still strained.", "shortest_distance_across_A": "The shortest distance between an atom of the substrate and one of the film.", "contact_potential_eV": "The film's work function less the substrate's, on the bare faces that join.", "standard_errors": "Rough allowances for tied endings, a field in a slab, charge in r²SCAN's bands or a semimetal's gap on the k-mesh. They aren't statistical, and leave out the method's own error."}, "search": ["the learned potential PET-MAD, with D3's dispersion, relaxed 30 placings of 3 pairs of endings, and has a work of separation of 3.34 J/m² for this one", "Pd₂Si ends, before relaxing and in one cell of its face, in Pd, Si at 0.3 Å, Pd at 0.7 Å, Pd₂Si at 2.2 Å", "NiAl ends, before relaxing and in one cell of its face, in NiAl, NiAl at 2.0 Å"], "other_endings": ["in the same DFT with Pd₂Si ending in Pd, Si at 0.4 Å, Pd at 0.7 Å, Pd at 1.9 Å, which ranks 0.03 J/m² behind: contact potential +0.22 eV and work of separation 3.18 J/m², with a bare work function of 4.68 eV for Pd₂Si and Ni–Si nearest across (its joined cell's furthest atom, of Pd, moved 0.62 Å)", "in the same DFT with Pd₂Si ending in Pd₂Si, Pd at 1.5 Å, Si at 1.9 Å, Pd at 2.2 Å, which ranks 0.18 J/m² behind: contact potential +0.20 eV and work of separation 3.04 J/m², with a bare work function of 4.70 eV for Pd₂Si and Ni–Si nearest across (its joined cell's furthest atom, of Ni, moved 0.35 Å)", "another pair of endings ties with the first, in this ranking or in the potential's alone, so its values could have come first"], "bonding": "shortest distance across 2.31 Å (Ni–Si, the film's atom first); contacts within 1.17 times their covalent radii and 0.7 Å of both atoms' shortest: Ni–Si 5.3 per nm² at 2.31–2.73 Å, Al–Pd 14.2 per nm² at 2.41–3.03 Å, Al–Si 3.5 per nm² at 2.54–2.67 Å, Ni–Pd 15.1 per nm² at 2.55–3.02 Å", "structure": {"cell_A": [[-6.983, 6.466, 0.0], [-10.475, -6.466, 0.0], [0.0, 0.0, 40.32]], "symbols": "Pd Si Pd Pd Pd Si Pd Si Pd Pd Si Pd Pd Pd Si Pd Si Pd Pd Si Pd Pd Pd Si Pd Si Pd Pd Si Pd Pd Pd Si Pd Si Pd Pd Si Pd Pd Pd Si Pd Si Pd Pd Si Pd Pd Pd Si Pd Si Pd Pd Si Pd Pd Pd Si Pd Si Pd Pd Si Pd Pd Pd Si Pd Si Pd Pd Si Pd Pd Pd Si Pd Si Pd Pd Si Pd Pd Pd Si Pd Si Pd Pd Si Pd Pd Pd Si Pd Si Pd Pd Si Pd Pd Pd Si Pd Si Pd Pd Si Pd Pd Pd Si Pd Si Pd Pd Si Pd Pd Pd Si Pd Si Pd Pd Si Pd Pd Pd Si Pd Si Pd Ni Al Ni Al Ni Al Ni Al Ni Al Ni Al Ni Al Ni Al Ni Al Ni Al Ni Al Ni Al Ni Al Ni Al Ni Al Ni Al Ni Al Ni Al Ni Al Ni Al Ni Al Ni Al Ni Al Ni Al Ni Al Ni Al Ni Al Ni Al Ni Al Ni Al Ni Al Ni Al Ni Al Ni Al Ni Al Ni Al Ni Al Ni Al Ni Al Ni Al Ni Al Ni Al Ni Al Ni Al Ni Al Ni Al Ni Al Ni Al Ni Al Ni Al Ni Al Ni Al Ni Al Ni Al Ni Al Ni Al Ni Al Ni Al Ni Al Ni Al", "substrate_atoms": 135, "positions_from_the_learned_potential_A": [[-6.99, -1.69, 6.52], [-12.22, 3.17, 6.78], [-12.22, 0.77, 7.0], [-6.98, -3.97, 8.48], [-5.24, -1.69, 8.65], [-13.97, -0.01, 8.46], [-12.22, 0.86, 10.0], [-12.21, 3.21, 10.42], [-6.98, -1.22, 10.79], [-13.97, 1.96, 11.91], [-5.24, -0.0, 12.25], [-5.24, -2.38, 12.63], [-6.98, -0.69, 14.12], [-12.22, 1.52, 14.12], [-6.98, -3.23, 14.12], [-5.24, -2.38, 15.6], [-12.22, 0.0, 15.98], [-13.97, 1.96, 16.32], [-6.97, -1.2, 17.41], [-12.19, 3.2, 17.79], [-12.23, 0.87, 18.26], [-6.99, -3.95, 19.73], [-5.21, -1.71, 19.53], [-14.02, 0.06, 19.72], [-12.25, 0.72, 21.31], [-12.11, 3.11, 21.49], [-6.86, -1.63, 21.66], [-3.5, -1.69, 6.52], [-8.73, 3.17, 6.78], [-8.73, 0.77, 7.0], [-10.48, 2.49, 8.48], [-8.73, 4.77, 8.65], [-10.48, -0.01, 8.46], [-8.73, 0.86, 10.0], [-8.72, 3.21, 10.42], [-3.49, -1.22, 10.79], [-10.48, 1.96, 11.91], [-1.75, -0.0, 12.25], [-8.73, 4.09, 12.63], [-3.49, -0.69, 14.12], [-8.73, 1.52, 14.12], [-10.48, 3.23, 14.12], [-8.73, 4.09, 15.6], [-8.73, 0.0, 15.98], [-10.48, 1.96, 16.32], [-3.47, -1.21, 17.43], [-8.69, 3.23, 17.82], [-8.74, 0.87, 18.24], [-10.46, 2.47, 19.77], [-8.74, 4.75, 19.62], [-10.5, -0.01, 19.7], [-8.66, 0.71, 21.31], [-8.75, 3.12, 21.54], [-3.54, -1.53, 21.67], [-6.99, 4.78, 6.52], [-5.24, 3.17, 6.78], [-5.24, 0.77, 7.0], [-6.98, 2.49, 8.48], [-5.24, 4.77, 8.65], [-6.99, -0.01, 8.46], [-5.24, 0.86, 10.0], [-5.23, 3.21, 10.42], [-6.98, 5.25, 10.79], [-6.98, 1.96, 11.91], [-15.71, -0.0, 12.25], [-5.24, 4.09, 12.63], [-6.98, 5.78, 14.12], [-5.24, 1.52, 14.12], [-6.98, 3.23, 14.12], [-5.24, 4.09, 15.6], [-5.24, 0.0, 15.98], [-6.98, 1.96, 16.32], [-7.0, 5.24, 17.45], [-5.21, 3.19, 17.79], [-5.21, 0.87, 18.25], [-7.0, 2.51, 19.73], [-5.21, 4.73, 19.52], [-6.98, -0.01, 19.65], [-5.33, 0.77, 21.32], [-5.06, 3.13, 21.57], [-6.87, 4.76, 21.67], [-13.97, -1.69, 6.52], [-12.22, -3.3, 6.78], [-1.75, 0.77, 7.0], [-3.49, 2.49, 8.48], [-12.22, -1.69, 8.65], [-3.49, -0.01, 8.46], [-1.75, 0.86, 10.0], [-12.21, -3.26, 10.42], [-13.97, -1.22, 10.79], [-3.49, 1.96, 11.91], [-12.22, -0.0, 12.25], [-12.22, -2.38, 12.63], [-13.97, -0.69, 14.12], [-1.75, 1.52, 14.12], [-13.97, -3.23, 14.12], [-12.22, -2.38, 15.6], [-1.75, 0.0, 15.98], [-3.49, 1.96, 16.32], [-13.97, -1.17, 17.4], [-12.22, -3.26, 17.82], [-1.73, 0.86, 18.26], [-3.45, 2.46, 19.83], [-12.29, -1.71, 19.58], [-3.47, 0.02, 19.74], [-1.68, 0.72, 21.38], [-12.28, -3.18, 21.67], [-14.07, -1.41, 21.65], [-10.48, -1.69, 6.52], [-8.73, -3.3, 6.78], [-15.72, 0.77, 7.0], [-10.48, -3.97, 8.48], [-8.73, -1.69, 8.65], [-6.99, 6.46, 8.46], [-15.71, 0.86, 10.0], [-8.72, -3.26, 10.42], [-10.48, -1.22, 10.79], [-10.48, -4.5, 11.91], [-8.73, -0.0, 12.25], [-8.73, -2.38, 12.63], [-10.48, -0.69, 14.12], [-8.73, -4.95, 14.12], [-10.48, -3.23, 14.12], [-8.73, -2.38, 15.6], [-15.71, 0.0, 15.98], [-10.48, -4.5, 16.32], [-10.5, -1.21, 17.44], [-8.74, -3.27, 17.8], [-15.76, 0.87, 18.27], [-10.53, -3.93, 19.79], [-8.7, -1.69, 19.53], [-6.98, 6.45, 19.76], [-15.85, 0.86, 21.41], [-8.69, -3.19, 21.43], [-10.46, -1.54, 21.61], [-10.72, -4.39, 33.64], [-1.29, -0.19, 33.8], [-10.37, -6.33, 31.66], [-12.12, -4.71, 31.71], [-10.72, -4.39, 29.69], [-1.29, -0.19, 29.68], [-10.35, -6.31, 27.69], [-12.12, -4.71, 27.69], [-10.72, -4.4, 25.69], [-1.28, -0.18, 25.73], [-10.44, -6.38, 23.7], [-12.12, -4.77, 23.71], [-3.04, 1.43, 33.64], [-4.09, -0.83, 33.8], [-2.69, -0.51, 31.66], [-4.44, 1.1, 31.71], [-3.04, 1.43, 29.69], [-4.09, -0.84, 29.68], [-2.7, -0.52, 27.7], [-4.46, 1.09, 27.66], [-3.06, 1.44, 25.68], [-4.08, -0.84, 25.71], [-2.64, -0.48, 23.83], [-4.35, 1.11, 23.59], [-14.21, -1.16, 33.64], [-4.78, 3.05, 33.8], [-13.86, -3.1, 31.66], [-15.61, -1.48, 31.71], [-14.21, -1.16, 29.69], [-4.78, 3.04, 29.68], [-13.88, -3.12, 27.66], [-15.59, -1.48, 27.68], [-14.2, -1.16, 25.66], [-4.8, 3.04, 25.62], [-13.81, -3.08, 23.67], [-15.62, -1.44, 23.62], [-5.83, 0.78, 33.64], [-6.88, -1.48, 33.8], [-5.48, -1.16, 31.66], [-7.23, 0.46, 31.71], [-5.83, 0.78, 29.69], [-6.88, -1.48, 29.68], [-5.5, -1.18, 27.66], [-7.23, 0.45, 27.64], [-5.85, 0.76, 25.58], [-6.9, -1.48, 25.56], [-5.3, -1.1, 23.69], [-7.2, 0.33, 23.43], [-6.53, 4.66, 33.64], [-7.58, 2.4, 33.8], [-6.18, 2.72, 31.66], [-7.93, 4.34, 31.71], [-6.53, 4.66, 29.69], [-7.58, 2.4, 29.68], [-6.18, 2.72, 27.65], [-7.91, 4.34, 27.7], [-6.5, 4.66, 25.71], [-7.55, 2.37, 25.65], [-6.15, 2.68, 23.56], [-7.95, 4.33, 23.78], [-8.62, 0.14, 33.64], [-9.67, -2.13, 33.8], [-8.28, -1.81, 31.66], [-10.02, -0.19, 31.71], [-8.62, 0.13, 29.69], [-9.67, -2.13, 29.68], [-8.27, -1.79, 27.64], [-10.01, -0.18, 27.66], [-8.62, 0.13, 25.56], [-9.69, -2.12, 25.67], [-8.59, -1.97, 23.56], [-10.06, -0.06, 23.54], [-9.32, 4.02, 33.64], [-10.37, 1.75, 33.8], [-8.97, 2.07, 31.66], [-10.72, 3.69, 31.71], [-9.32, 4.01, 29.69], [-10.37, 1.75, 29.68], [-8.97, 2.08, 27.67], [-10.73, 3.68, 27.69], [-9.29, 4.0, 25.74], [-10.36, 1.75, 25.66], [-8.88, 2.07, 23.66], [-10.64, 3.65, 23.75], [-11.42, -0.51, 33.64], [-12.47, -2.77, 33.8], [-11.07, -2.45, 31.66], [-12.82, -0.84, 31.71], [-11.42, -0.51, 29.69], [-12.47, -2.78, 29.68], [-11.06, -2.44, 27.69], [-12.81, -0.84, 27.67], [-11.42, -0.5, 25.64], [-12.49, -2.78, 25.71], [-11.16, -2.57, 23.81], [-12.69, -0.76, 23.57], [-5.13, -3.1, 33.64], [-13.16, 1.11, 33.8], [-11.77, 1.43, 31.66], [-6.53, -3.42, 31.71], [-5.13, -3.1, 29.69], [-13.16, 1.1, 29.68], [-11.77, 1.42, 27.67], [-6.54, -3.42, 27.66], [-5.16, -3.09, 25.66], [-13.17, 1.12, 25.66], [-11.82, 1.59, 23.71], [-6.63, -3.36, 23.62], [-7.93, -3.74, 33.64], [-15.96, 0.46, 33.8], [-14.56, 0.78, 31.66], [-9.32, -4.07, 31.71], [-7.93, -3.74, 29.69], [-15.96, 0.46, 29.68], [-14.55, 0.78, 27.67], [-9.31, -4.06, 27.68], [-7.95, -3.75, 25.64], [-15.95, 0.44, 25.65], [-14.5, 0.75, 23.71], [-9.4, -4.23, 23.64]], "relaxed_positions_A": [[-6.99, -1.69, 6.52], [-12.22, 3.17, 6.78], [-12.22, 0.77, 7.0], [-6.98, -3.97, 8.48], [-5.24, -1.69, 8.65], [-13.97, -0.01, 8.46], [-12.22, 0.86, 10.0], [-12.21, 3.21, 10.42], [-6.98, -1.22, 10.79], [-13.97, 1.96, 11.91], [-5.24, 0.0, 12.25], [-5.24, -2.38, 12.63], [-6.98, -0.69, 14.12], [-12.22, 1.52, 14.12], [-6.98, -3.23, 14.12], [-5.24, -2.38, 15.6], [-12.22, 0.0, 15.98], [-13.97, 1.96, 16.32], [-6.98, -1.14, 17.41], [-12.19, 3.22, 17.79], [-12.22, 0.9, 18.28], [-6.99, -3.95, 19.76], [-5.22, -1.71, 19.55], [-14.01, 0.05, 19.72], [-12.23, 0.72, 21.31], [-12.13, 3.12, 21.52], [-6.91, -1.64, 21.69], [-3.5, -1.69, 6.52], [-8.73, 3.17, 6.78], [-8.73, 0.77, 7.0], [-10.48, 2.49, 8.48], [-8.73, 4.77, 8.65], [-10.48, -0.01, 8.46], [-8.73, 0.86, 10.0], [-8.72, 3.21, 10.42], [-3.49, -1.22, 10.79], [-10.48, 1.96, 11.91], [-1.75, 0.0, 12.25], [-8.73, 4.09, 12.63], [-3.49, -0.69, 14.12], [-8.73, 1.52, 14.12], [-10.48, 3.23, 14.12], [-8.73, 4.09, 15.6], [-8.73, 0.0, 15.98], [-10.48, 1.96, 16.32], [-3.47, -1.17, 17.43], [-8.69, 3.23, 17.81], [-8.74, 0.9, 18.26], [-10.46, 2.49, 19.79], [-8.71, 4.75, 19.61], [-10.5, -0.01, 19.71], [-8.7, 0.72, 21.32], [-8.73, 3.11, 21.56], [-3.49, -1.59, 21.68], [-6.99, 4.78, 6.52], [-5.24, 3.17, 6.78], [-5.24, 0.77, 7.0], [-6.98, 2.49, 8.48], [-5.24, 4.77, 8.65], [-6.99, -0.01, 8.46], [-5.24, 0.86, 10.0], [-5.23, 3.21, 10.42], [-6.98, 5.25, 10.79], [-6.98, 1.96, 11.91], [-15.71, 0.0, 12.25], [-5.24, 4.09, 12.63], [-6.98, 5.78, 14.12], [-5.24, 1.52, 14.12], [-6.98, 3.23, 14.12], [-5.24, 4.09, 15.6], [-5.24, 0.0, 15.98], [-6.98, 1.96, 16.32], [-6.99, 5.29, 17.43], [-5.22, 3.21, 17.79], [-5.21, 0.89, 18.27], [-6.99, 2.5, 19.77], [-5.23, 4.74, 19.54], [-6.98, -0.02, 19.68], [-5.28, 0.73, 21.33], [-5.09, 3.12, 21.56], [-6.9, 4.76, 21.7], [-13.97, -1.69, 6.52], [-12.22, -3.3, 6.78], [-1.75, 0.77, 7.0], [-3.49, 2.49, 8.48], [-12.22, -1.69, 8.65], [-3.49, -0.01, 8.46], [-1.75, 0.86, 10.0], [-12.21, -3.26, 10.42], [-13.97, -1.22, 10.79], [-3.49, 1.96, 11.91], [-12.22, 0.0, 12.25], [-12.22, -2.38, 12.63], [-13.97, -0.69, 14.12], [-1.75, 1.52, 14.12], [-13.97, -3.23, 14.12], [-12.22, -2.38, 15.6], [-1.75, 0.0, 15.98], [-3.49, 1.96, 16.32], [-13.97, -1.13, 17.41], [-12.21, -3.24, 17.81], [-1.74, 0.89, 18.27], [-3.46, 2.48, 19.85], [-12.27, -1.71, 19.59], [-3.47, 0.0, 19.73], [-1.71, 0.73, 21.38], [-12.28, -3.2, 21.68], [-14.05, -1.45, 21.68], [-10.48, -1.69, 6.52], [-8.73, -3.3, 6.78], [-15.72, 0.77, 7.0], [-10.48, -3.97, 8.48], [-8.73, -1.69, 8.65], [-6.99, 6.46, 8.46], [-15.71, 0.86, 10.0], [-8.72, -3.26, 10.42], [-10.48, -1.22, 10.79], [-10.48, -4.5, 11.91], [-8.73, 0.0, 12.25], [-8.73, -2.38, 12.63], [-10.48, -0.69, 14.12], [-8.73, -4.95, 14.12], [-10.48, -3.23, 14.12], [-8.73, -2.38, 15.6], [-15.71, 0.0, 15.98], [-10.48, -4.5, 16.32], [-10.49, -1.17, 17.43], [-8.75, -3.25, 17.79], [-15.75, 0.9, 18.28], [-10.53, -3.93, 19.79], [-8.72, -1.69, 19.54], [-6.98, 6.47, 19.76], [-15.83, 0.83, 21.4], [-8.71, -3.22, 21.44], [-10.46, -1.56, 21.65], [-10.72, -4.4, 33.7], [-1.29, -0.2, 33.86], [-10.37, -6.34, 31.72], [-12.12, -4.73, 31.78], [-10.72, -4.4, 29.75], [-1.29, -0.2, 29.74], [-10.35, -6.31, 27.73], [-12.13, -4.73, 27.74], [-10.71, -4.42, 25.73], [-1.29, -0.19, 25.77], [-10.42, -6.4, 23.73], [-12.12, -4.78, 23.74], [-3.04, 1.42, 33.7], [-4.09, -0.85, 33.86], [-2.69, -0.53, 31.72], [-4.44, 1.09, 31.78], [-3.04, 1.41, 29.75], [-4.09, -0.85, 29.74], [-2.71, -0.53, 27.75], [-4.47, 1.08, 27.7], [-3.07, 1.43, 25.7], [-4.09, -0.85, 25.73], [-2.64, -0.49, 23.84], [-4.35, 1.12, 23.62], [-14.21, -1.17, 33.7], [-4.79, 3.03, 33.86], [-13.86, -3.11, 31.72], [-15.61, -1.5, 31.78], [-14.21, -1.17, 29.75], [-4.79, 3.03, 29.74], [-13.9, -3.13, 27.71], [-15.6, -1.49, 27.72], [-14.2, -1.17, 25.67], [-4.81, 3.03, 25.64], [-13.78, -3.07, 23.72], [-15.61, -1.48, 23.63], [-5.83, 0.77, 33.7], [-6.88, -1.49, 33.86], [-5.48, -1.17, 31.72], [-7.23, 0.44, 31.78], [-5.83, 0.77, 29.75], [-6.88, -1.5, 29.74], [-5.51, -1.2, 27.72], [-7.22, 0.44, 27.68], [-5.86, 0.75, 25.57], [-6.89, -1.49, 25.6], [-5.29, -1.1, 23.67], [-7.22, 0.3, 23.46], [-6.53, 4.65, 33.7], [-7.58, 2.39, 33.86], [-6.18, 2.71, 31.72], [-7.93, 4.32, 31.78], [-6.53, 4.65, 29.75], [-7.58, 2.38, 29.74], [-6.18, 2.72, 27.7], [-7.91, 4.33, 27.74], [-6.5, 4.66, 25.72], [-7.56, 2.36, 25.68], [-6.18, 2.66, 23.54], [-7.96, 4.31, 23.82], [-8.63, 0.12, 33.7], [-9.67, -2.14, 33.86], [-8.28, -1.82, 31.72], [-10.02, -0.2, 31.78], [-8.63, 0.12, 29.75], [-9.67, -2.14, 29.74], [-8.25, -1.8, 27.7], [-10.0, -0.2, 27.7], [-8.62, 0.1, 25.6], [-9.68, -2.14, 25.73], [-8.6, -2.0, 23.61], [-10.05, -0.08, 23.59], [-9.32, 4.0, 33.7], [-10.37, 1.74, 33.86], [-8.98, 2.06, 31.72], [-10.72, 3.68, 31.78], [-9.32, 4.0, 29.75], [-10.37, 1.74, 29.74], [-8.96, 2.07, 27.72], [-10.73, 3.66, 27.73], [-9.3, 3.98, 25.77], [-10.36, 1.73, 25.7], [-8.89, 2.05, 23.68], [-10.65, 3.64, 23.79], [-11.42, -0.52, 33.7], [-12.47, -2.79, 33.86], [-11.07, -2.46, 31.72], [-12.82, -0.85, 31.78], [-11.42, -0.53, 29.75], [-12.47, -2.79, 29.74], [-11.06, -2.46, 27.74], [-12.82, -0.86, 27.72], [-11.42, -0.52, 25.68], [-12.49, -2.8, 25.77], [-11.15, -2.59, 23.87], [-12.66, -0.78, 23.58], [-5.13, -3.11, 33.7], [-13.17, 1.09, 33.86], [-11.77, 1.41, 31.72], [-6.53, -3.43, 31.78], [-5.13, -3.11, 29.75], [-13.17, 1.09, 29.74], [-11.77, 1.39, 27.72], [-6.54, -3.44, 27.71], [-5.16, -3.11, 25.69], [-13.16, 1.1, 25.7], [-11.82, 1.56, 23.74], [-6.62, -3.36, 23.66], [-7.93, -3.76, 33.7], [-15.96, 0.45, 33.86], [-14.56, 0.77, 31.72], [-9.32, -4.08, 31.78], [-7.93, -3.76, 29.75], [-15.96, 0.44, 29.74], [-14.56, 0.76, 27.71], [-9.31, -4.07, 27.72], [-7.94, -3.77, 25.66], [-15.95, 0.43, 25.69], [-14.5, 0.72, 23.73], [-9.39, -4.25, 23.66]], "largest_force_eV_per_A": 0.019}, "run_times": ["structure search with the learned potential PET-MAD and D3 (255 atoms): 261 s on 16 vCPUs (Intel Xeon).", "r²SCAN+rVV10 relaxation of a slab in our DFT code, 7 runs (120 to 255 atoms): 89 to 918 s each on 16 vCPUs (AMD EPYC, Intel Xeon).", "r²SCAN+rVV10 single point of a slab in our DFT code, 3 runs (255 atoms): 457 to 581 s each on 60 vCPUs (AMD EPYC, Intel Xeon).", "r²SCAN+rVV10 single point of a slab in our DFT code, 4 runs (120 to 135 atoms): 103 to 438 s each on 16 vCPUs (AMD EPYC, Intel Xeon)."]}